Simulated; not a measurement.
{"material": "amorphous SiO₂/largely crystalline HfO₂ with an oxide layer of 75% Zr and 25% Gd", "family": "dipole layers between amorphous silica and largely crystalline hafnia", "design": {"dopant": "Gd", "codopant": "Zr", "share": 75}, "added_cations_1e14_per_cm2": {"Gd": 1.81, "Zr": 5.44}, "method": "Learned potentials made this structure. NEP89 quenched the two films, and PET-MAD relaxed them, and then, with every mass set to 25 u, melted the middle of the stack at 5000 K, held it at 3200 K for 4.5 ps, cooled it to 1400 K in 9 ps and then to 100 K, and relaxed it. r²SCAN in VASP at 420 eV (PAW, Γ point, dipole correction) then relaxed it for up to 12 steps, towards 0.12 eV/Å. Atoms tagged 0 stayed where the potentials put them, and those tagged 2 moved as one body. A threshold shift is the vacuum step of a blank, which is the same stack with a layer of HfO₂, less this stack's. The learned potential is poor for open 4f shells, so it melted Y in place of Gd, and only the DFT relaxation tells the two apart. There Gd is trivalent, with its 4f electrons held in the core, so their levels are left out of the gap. Our DFT code has no PAW file of Eu, Gd or Yb with 4f in the core, so VASP calculated these cells. The undoped ones are our DFT code's.", "check_against_measurements": "This method missed its check: for six elements, differences between mean shifts were 0.32 V off, where 0.25 was allowed and predicting no change gives 0.44. That supports a large change's direction, and not its size. The other quantities are unchecked. Measured with Gd alone, in other stacks: about −0.35 V from a cap of unknown dose, though +0.11 V without the gate's silicon overlayer (Caraveo-Frescas et al., Applied Physics Letters, 2012). No measured shift was compared for Zr.", "limits": "There is no silicon channel, gate metal or fixed charge, and the layer was put at the interface by hand. The potentials have no explicit long-range electrostatics. PET-MAD's energies favour large dipoles more than r²SCAN's do, so it probably exaggerates differences between layers. The slab's free faces can set its gap. The melt's height is fixed by an assumed volume for each oxide, which the added thickness mostly repeats.", "note": "This is one small glass. Its step scatters from glass to glass by 0.6 to 1.2 V, depending on the layer, so only the mean of many is a prediction. A state's shares are of its weight inside VASP's PAW spheres, and another division would give other shares.", "zero_of_the_shifts": "The blank only adds HfO₂ to HfO₂, which should shift nothing, yet its vacuum step lies 0.26 ± 0.05 V from that of the stack with no layer, for an unknown cause. So the zero of these shifts is unsure by about that much, and those from the blank were mostly more negative than the measured ones. This layer's mean shift is negative from the blank and positive from the stack with no layer, so the calculation doesn't show which way it moves a threshold.", "threshold_shift_of_all_cells_V": {"mean": -0.094, "standard_error": 0.072, "cells": 128, "mean_from_the_stack_with_no_layer": 0.171}, "r2SCAN": {"vacuum_step_hafnia_less_silica_eV": -0.691, "slab_gap_eV": 3.877, "highest_filled_state_shares": {"O": 0.94, "Si": 0.0, "Hf": 0.06, "Zr": 0.0, "Gd": 0.0}, "lowest_empty_state_shares": {"O": 0.14, "Si": 0.0, "Hf": 0.18, "Zr": 0.59, "Gd": 0.09}, "threshold_shift_V": -1.253, "largest_force_left_eV_per_angstrom": 0.088, "dopants": {"Gd": {"effective_coordination_number": 5.64, "oxygen_bond_angstrom": 2.309, "share_of_its_oxygens_on_Si": 0.38, "share_of_its_oxygens_on_Hf": 0.38}, "Zr": {"effective_coordination_number": 5.27, "oxygen_bond_angstrom": 2.077, "share_of_its_oxygens_on_Si": 0.26, "share_of_its_oxygens_on_Hf": 0.63}}, "Si_O_Si_bridges": 44, "oxygens_on_one_Si": 8, "O_O_bonds": 0}, "structure_from_the_learned_potentials": {"cell_angstrom": [10.5, 10.5, 29.0], "elements": "O O O O O Si Si O Si Si Si Si O O O O O O Si O O O Si O Si Si O Si Si O O O O O O Si O O O O Si O O O O Si Si Si O O O Si Si Si O O O O O O O Si O O O Si O O Si Si O O Hf Hf O Hf Hf O Hf O O O O O Hf O O O O Hf O O Hf Hf Hf Hf Hf O Hf O O Hf Hf O O O O O O O O Hf O O Hf O Hf O O O O O Hf O O Hf O O O O O Hf O O O O Hf O Hf O O O Hf O O O O O Zr O Gd O O Zr O O O Zr O Gd O O Zr O Zr O Zr", "tags": "11100010101011010011110001001100010111001110101101010011110111000111000021212112221112111112212111112221211122222222222121111112212221112112122211111111111111111111111", "positions_angstrom": [[7.346, 0.816, 9.418], [1.543, 7.772, 9.802], [10.192, 8.8, 12.402], [3.056, 2.138, 5.129], [9.836, 2.84, 7.421], [6.588, 8.017, 8.378], [9.22, 8.293, 11.219], [6.633, 6.939, 7.174], [2.974, 8.261, 9.24], [5.746, 5.693, 6.686], [8.024, 3.883, 11.967], [9.728, 3.36, 5.867], [9.086, 9.657, 10.35], [1.643, 4.08, 13.158], [7.892, 8.933, 8.223], [2.632, 0.189, 10.762], [4.562, 0.267, 6.296], [6.863, 2.815, 7.361], [6.841, 6.581, 11.235], [2.287, 2.652, 11.179], [7.189, 5.916, 16.178], [6.412, 7.235, 9.805], [1.737, 2.535, 5.962], [1.404, 1.349, 7.038], [3.181, 6.99, 6.541], [0.612, 6.435, 9.775], [0.522, 5.616, 8.37], [4.098, 9.515, 7.162], [10.287, 10.301, 13.038], [0.714, 10.1, 14.366], [2.936, 9.624, 8.314], [5.341, 8.984, 8.052], [10.031, 4.957, 5.992], [0.515, 0.878, 12.075], [1.696, 6.51, 6.14], [1.477, 1.299, 10.847], [3.987, 8.614, 10.496], [0.161, 6.001, 13.382], [3.284, 7.019, 8.176], [5.412, 4.876, 8.047], [4.03, 10.073, 11.297], [0.602, 1.557, 9.526], [9.666, 3.89, 11.878], [1.871, 3.975, 6.731], [6.49, 2.095, 15.136], [6.883, 3.196, 5.767], [0.424, 4.834, 12.296], [2.911, 3.187, 12.561], [3.531, 8.483, 6.04], [4.096, 4.242, 12.18], [0.426, 2.668, 5.006], [4.659, 5.33, 13.23], [5.512, 3.273, 8.161], [0.095, 1.511, 7.994], [9.689, 7.058, 10.271], [7.83, 7.717, 11.876], [1.085, 5.396, 10.922], [7.45, 5.101, 11.015], [6.562, 4.777, 5.637], [5.336, 0.526, 11.014], [3.246, 8.808, 15.059], [8.449, 10.234, 8.979], [9.449, 0.382, 7.896], [4.343, 6.039, 5.961], [8.344, 2.953, 5.159], [6.407, 1.623, 10.453], [5.552, 2.754, 9.671], [5.671, 6.436, 12.438], [0.892, 5.282, 6.832], [4.426, 1.811, 5.919], [4.299, 2.592, 7.342], [5.72, 2.302, 5.071], [7.38, 1.787, 23.564], [9.054, 0.296, 18.651], [2.127, 0.643, 23.983], [2.094, 5.154, 18.132], [3.879, 1.793, 23.563], [5.958, 9.545, 20.322], [0.046, 9.206, 16.151], [2.124, 5.897, 23.991], [0.376, 3.046, 21.984], [9.127, 8.336, 23.932], [0.307, 4.069, 18.262], [9.027, 3.081, 15.847], [3.778, 3.254, 19.773], [5.632, 0.643, 23.986], [7.446, 9.294, 18.147], [1.79, 9.636, 20.155], [3.953, 9.381, 18.312], [7.556, 2.959, 19.979], [5.823, 3.872, 17.059], [0.374, 5.572, 22.176], [3.875, 7.047, 23.561], [2.416, 0.383, 18.772], [9.128, 9.704, 22.454], [7.732, 0.594, 15.057], [0.364, 8.095, 19.786], [5.734, 3.766, 20.287], [0.368, 2.894, 19.903], [1.896, 9.966, 16.901], [9.125, 5.895, 23.994], [0.376, 1.79, 23.564], [5.628, 9.708, 22.458], [4.042, 5.218, 18.948], [5.627, 5.899, 23.99], [5.188, 7.634, 16.362], [9.216, 6.991, 19.828], [2.115, 1.877, 20.114], [7.379, 0.322, 22.166], [5.626, 3.085, 23.938], [9.128, 3.081, 23.946], [2.126, 9.71, 22.454], [2.124, 8.338, 23.927], [0.376, 8.298, 21.974], [7.378, 7.044, 23.563], [0.376, 0.325, 22.168], [9.126, 4.454, 22.471], [7.386, 3.044, 21.985], [5.623, 8.339, 23.933], [6.557, 6.887, 18.581], [3.878, 8.299, 21.975], [3.425, 2.112, 13.634], [5.298, 5.746, 17.467], [0.386, 1.411, 18.24], [9.2, 1.673, 20.131], [5.644, 10.435, 18.662], [8.838, 0.383, 13.453], [7.382, 8.294, 21.976], [3.876, 5.571, 22.178], [2.006, 4.383, 20.248], [3.88, 0.325, 22.17], [5.627, 4.459, 22.468], [2.129, 3.084, 23.938], [4.24, 0.723, 16.043], [9.049, 4.18, 20.327], [6.68, 9.404, 15.115], [0.375, 7.046, 23.56], [9.013, 8.084, 15.676], [7.557, 8.023, 19.917], [9.126, 0.638, 23.984], [9.051, 9.529, 20.309], [7.379, 5.571, 22.177], [2.124, 4.457, 22.467], [3.879, 3.047, 21.981], [7.653, 4.242, 13.469], [7.36, 2.454, 11.495], [3.317, 6.036, 16.651], [9.113, 0.318, 16.473], [7.276, 4.008, 15.403], [1.71, 7.119, 18.624], [5.001, 8.259, 14.081], [1.193, 7.531, 15.915], [4.341, 1.339, 19.132], [2.81, 0.323, 14.792], [3.492, 6.377, 13.714], [5.185, 4.611, 14.568], [7.199, 1.384, 18.61], [7.302, 7.892, 16.564], [10.252, 9.13, 18.16], [4.2, 2.838, 15.907], [4.028, 9.846, 12.897], [1.75, 1.89, 15.576], [0.366, 2.842, 16.581], [2.948, 3.211, 17.803], [3.091, 8.148, 16.943], [1.298, 4.627, 16.037], [1.665, 6.036, 14.73]]}, "structure_after_r2SCAN": {"cell_angstrom": [10.5, 10.5, 29.0], "elements": "O O O O O Si Si O Si Si Si Si O O O O O O Si O O O Si O Si Si O Si Si O O O O O O Si O O O O Si O O O O Si Si Si O O O Si Si Si O O O O O O O Si O O O Si O O Si Si O O Hf Hf O Hf Hf O Hf O O O O O Hf O O O O Hf O O Hf Hf Hf Hf Hf O Hf O O Hf Hf O O O O O O O O Hf O O Hf O Hf O O O O O Hf O O Hf O O O O O Hf O O O O Hf O Hf O O O Hf O O O O O Zr O Gd O O Zr O O O Zr O Gd O O Zr O Zr O Zr", "tags": "11100010101011010011110001001100010111001110101101010011110111000111000021212112221112111112212111112221211122222222222121111112212221112112122211111111111111111111111", "positions_angstrom": [[7.323, 0.818, 9.39], [1.538, 7.773, 9.796], [10.178, 8.824, 12.378], [3.056, 2.138, 5.129], [9.836, 2.84, 7.421], [6.588, 8.017, 8.378], [9.203, 8.303, 11.207], [6.633, 6.939, 7.174], [2.969, 8.261, 9.242], [5.746, 5.693, 6.686], [7.999, 3.893, 11.948], [9.728, 3.36, 5.867], [9.063, 9.674, 10.345], [1.615, 4.099, 13.134], [7.892, 8.933, 8.223], [2.64, 0.244, 10.673], [4.562, 0.267, 6.296], [6.863, 2.815, 7.361], [6.826, 6.584, 11.222], [2.244, 2.695, 11.13], [7.026, 5.989, 16.055], [6.395, 7.245, 9.797], [1.737, 2.535, 5.962], [1.404, 1.349, 7.038], [3.181, 6.99, 6.541], [0.596, 6.444, 9.77], [0.522, 5.616, 8.37], [4.098, 9.515, 7.162], [10.233, 10.335, 12.999], [0.617, 10.154, 14.35], [2.936, 9.624, 8.314], [5.341, 8.984, 8.052], [10.031, 4.957, 5.992], [0.53, 0.88, 12.055], [1.696, 6.51, 6.14], [1.466, 1.326, 10.822], [3.974, 8.631, 10.497], [0.115, 6.036, 13.345], [3.284, 7.019, 8.176], [5.412, 4.876, 8.047], [3.998, 10.107, 11.269], [0.566, 1.572, 9.522], [9.64, 3.896, 11.872], [1.871, 3.975, 6.731], [6.409, 2.125, 15.116], [6.883, 3.196, 5.767], [0.391, 4.85, 12.287], [2.874, 3.218, 12.513], [3.531, 8.483, 6.04], [4.056, 4.269, 12.111], [0.426, 2.668, 5.006], [4.608, 5.353, 13.172], [5.512, 3.273, 8.161], [0.095, 1.511, 7.994], [9.673, 7.081, 10.242], [7.815, 7.724, 11.857], [1.057, 5.405, 10.912], [7.443, 5.111, 10.982], [6.562, 4.777, 5.637], [5.344, 0.515, 11.02], [3.088, 8.803, 14.978], [8.437, 10.242, 8.97], [9.449, 0.382, 7.896], [4.343, 6.039, 5.961], [8.344, 2.953, 5.159], [6.399, 1.62, 10.444], [5.53, 2.742, 9.664], [5.643, 6.441, 12.395], [0.892, 5.282, 6.832], [4.426, 1.811, 5.919], [4.299, 2.592, 7.342], [5.72, 2.302, 5.071], [7.234, 1.827, 23.438], [8.909, 0.362, 18.552], [1.981, 0.683, 23.857], [1.969, 5.22, 18.064], [3.733, 1.834, 23.438], [5.816, 9.61, 20.203], [-0.071, 9.246, 16.099], [1.978, 5.937, 23.865], [0.23, 3.087, 21.859], [8.981, 8.377, 23.807], [0.195, 4.133, 18.17], [8.94, 3.138, 15.806], [3.65, 3.301, 19.681], [5.486, 0.683, 23.861], [7.314, 9.355, 18.056], [1.632, 9.707, 20.059], [3.79, 9.453, 18.281], [7.408, 3.022, 19.858], [5.747, 3.941, 17.031], [0.228, 5.612, 22.051], [3.728, 7.087, 23.435], [2.276, 0.456, 18.697], [8.981, 9.745, 22.328], [7.648, 0.636, 14.968], [0.219, 8.165, 19.694], [5.594, 3.827, 20.187], [0.234, 2.947, 19.797], [1.773, 10.019, 16.83], [8.978, 5.935, 23.868], [0.23, 1.83, 23.438], [5.482, 9.748, 22.332], [3.915, 5.254, 18.84], [5.48, 5.939, 23.864], [5.062, 7.747, 16.338], [9.075, 7.078, 19.696], [1.99, 1.943, 20.019], [7.233, 0.362, 22.04], [5.48, 3.125, 23.812], [8.982, 3.122, 23.82], [1.98, 9.751, 22.329], [1.978, 8.378, 23.801], [0.23, 8.338, 21.848], [7.231, 7.084, 23.437], [0.23, 0.365, 22.042], [8.98, 4.494, 22.346], [7.24, 3.085, 21.859], [5.477, 8.379, 23.807], [6.442, 6.931, 18.492], [3.732, 8.339, 21.849], [3.379, 2.12, 13.563], [5.178, 5.815, 17.388], [0.27, 1.469, 18.155], [9.058, 1.75, 19.999], [5.498, 10.49, 18.542], [8.774, 0.418, 13.371], [7.236, 8.334, 21.851], [3.73, 5.611, 22.052], [1.873, 4.436, 20.136], [3.734, 0.365, 22.045], [5.481, 4.499, 22.343], [1.983, 3.124, 23.812], [4.161, 0.702, 15.984], [8.906, 4.226, 20.213], [6.61, 9.456, 15.033], [0.229, 7.086, 23.434], [8.908, 8.142, 15.594], [7.418, 8.096, 19.814], [8.98, 0.678, 23.858], [8.905, 9.596, 20.202], [7.233, 5.611, 22.051], [1.978, 4.498, 22.341], [3.733, 3.087, 21.856], [7.584, 4.252, 13.434], [7.354, 2.46, 11.465], [3.204, 6.11, 16.579], [8.999, 0.377, 16.385], [7.179, 4.041, 15.375], [1.58, 7.185, 18.549], [4.906, 8.293, 14.042], [1.061, 7.583, 15.892], [4.211, 1.417, 18.985], [2.71, 0.345, 14.73], [3.441, 6.401, 13.641], [5.1, 4.627, 14.517], [7.049, 1.425, 18.526], [7.198, 7.942, 16.487], [10.123, 9.21, 18.08], [4.094, 2.862, 15.868], [3.917, 9.902, 12.865], [1.706, 1.942, 15.511], [0.297, 2.898, 16.502], [2.787, 3.277, 17.723], [2.957, 8.22, 16.912], [1.212, 4.685, 15.958], [1.62, 6.119, 14.703]]}, "run_times": ["melt and quench of 2 cells with the learned potential PET-MAD, 64 runs (167 atoms): 2,199 to 8,080 s each on 4 vCPUs (AMD EPYC, Intel Xeon).", "r²SCAN relaxation in VASP, 128 runs (167 atoms): 835 to 5,429 s each on 16 vCPUs (AMD EPYC, Intel Xeon).", "HSE06 single point in VASP, 4 runs (167 atoms): 1,705 to 3,071 s each on 16 vCPUs (AMD EPYC, Intel Xeon)."]}